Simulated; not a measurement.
{"material": "P2₁/m MoTe₂(001) on Fd-3m Ti₂C(111)", "family": "joints between two conductors", "design": {"substrate": "Ti2C", "film": "MoTe2 P2_1/m", "fit": 1}, "method": "One abrupt interface between two stoichiometric slabs in vacuum, at 0 K, with the film strained to the substrate. Indices are on the axes of each space group's standard setting. Each crystal was relaxed beforehand in r²SCAN+rVV10 in VASP. The learned potential PET-MAD ranked its faces and endings, and with D3 chose the arrangement, and but for magnetic metals and some other magnets set the film's thinning and inner displacements and each slab's far face, which DFT holds as they are. r²SCAN+rVV10 in our DFT code (PAW, 480 eV, dipole correction) relaxed up to 6 Å on each side of the interface, and the same atoms of each slab alone, for up to three pairs of endings. The values are those of the pair with the highest work of separation less the cost of its two cuts, which is the potential's less what the bare slabs gain in DFT.", "check_against_measurements": {"summary": "The works were compared with published values for 30 pairs. The 6 pairs of solid elements, whose values rest on estimated surface energies, were 0.27 J/m² off (root mean square), but the 24 of a metal on a carbide, nitride or boride, mostly measured as liquid drops and then raised by 28% (the median by which the solid metals' calculated surface energies exceed their liquids' measured surface tensions), were 1.3 J/m² too high on average, and their differences hardly beat predicting none (1.15 against 1.26 J/m²). The work functions of 41 faces, nearly all of elements, were 0.31 eV off, and 0.11 eV too low on average. Works between other compounds, and the distance, are unchecked. About a fifth of the library was added after this comparison: most of its magnets, ordered alloys and semimetals, every crystal of over 24 atoms, and those with Pr, Nd or a noble gas.", "properties": {"work of separation": {"bar": "missed, with an error in a change of 1.18 J/m², against a bar of 0.45 and 1.44 for predicting no change", "least_change_taken_as_resolved": "1.45 J/m²"}, "contact potential": {"bar": "missed, with an error in a change of 0.41 eV, against a bar of 0.30 and 0.82 for predicting no change", "least_change_taken_as_resolved": "0.45 eV"}}}, "warnings": ["Nothing tests how far the two crystals would react in time, or whether this interface could be grown. Other faces, endings or oxygen contents can give very different values."], "caution": "Some of these results are doubtful; see the notes after them.", "substrate": {"formula": "Ti2C", "space_group": "Fd-3m", "lattice_lengths_A": [8.612, 8.612, 8.612], "face": "(111)", "cells_in_the_ending": 1, "outer_planes_before_relaxing": "Ti₄, C₃ at 1.2 Å, Ti₄ at 2.4 Å", "on_the_relaxed_bare_face": "each element's outermost atom lies at a depth of 0.0 Å for Ti and 1.2 Å for C", "bare_work_function_eV": 4.77}, "film": {"formula": "MoTe2", "space_group": "P2_1/m", "lattice_lengths_A": [6.331, 3.497, 14.167], "face": "(001)", "cells_in_the_ending": 1, "outer_planes_before_relaxing": "Te, Te at 0.6 Å, Mo₂ at 2.1 Å", "on_the_relaxed_bare_face": "each element's outermost atom lies at a depth of 0.0 Å for Te and 2.0 Å for Mo", "note": "The lattice lengths are the unstrained crystal's, and the bare levels the strained film's.", "bare_work_function_eV": 4.79}, "fit": "3 cells of MoTe₂(001) on 2 of Ti₂C(111), with [100] along [10-1], in 64.2 Å² and 108 atoms; the film is strained by +0.5% and −3.8% in the plane and +2.9% along its normal", "values": {"work_of_separation_J_per_m2": 2.22, "shortest_distance_across_A": 2.68, "contact_potential_eV": 0.02}, "standard_errors": {"contact_potential_eV": 0.01}, "definitions": {"work_of_separation_J_per_m2": "The energy to part the interface into two relaxed slabs, with the film still strained.", "shortest_distance_across_A": "The shortest distance between an atom of the substrate and one of the film.", "contact_potential_eV": "The film's work function less the substrate's, on the bare faces that join.", "standard_errors": "Rough allowances for tied endings, a field in a slab, charge in r²SCAN's bands or a semimetal's gap on the k-mesh. They aren't statistical, and leave out the method's own error."}, "search": ["the learned potential PET-MAD, with D3's dispersion, relaxed 64 placings of 4 pairs of endings, and has a work of separation of 2.72 J/m² for this one", "Ti₂C ends, before relaxing and in one cell of its face, in Ti₄, C₃ at 1.2 Å, Ti₄ at 2.4 Å", "MoTe₂ ends, before relaxing and in one cell of its face, in Te, Te at 0.6 Å, Mo₂ at 2.1 Å"], "other_endings": ["in the same DFT with MoTe₂ ending in another arrangement of the same planes, which ranks 0.00 J/m² behind: contact potential −0.01 eV and work of separation 2.21 J/m², with a bare work function of 4.76 eV for MoTe₂ and Te–Ti nearest across (its joined cell's furthest atom, of Te, moved 0.61 Å)", "in the same DFT with Ti₂C ending in C, Ti₄ at 1.3 Å, C₃ at 2.5 Å and MoTe₂ ending in another arrangement of the same planes, which ranks 0.72 J/m² behind: contact potential −0.34 eV and work of separation 1.51 J/m², with a bare work function of 5.10 eV for Ti₂C, a bare work function of 4.76 eV for MoTe₂ and Te–C nearest across (its joined cell's furthest atom, of Te, moved 1.17 Å; less sure, for the start of a reaction or of mixing)", "another pair of endings ties with the first, in this ranking or in the potential's alone, so its values could have come first"], "bonding": "shortest distance across 2.68 Å (Te–Ti, the film's atom first); contacts within 1.17 times their covalent radii and 0.7 Å of both atoms' shortest: Te–Ti 21.8 per nm² at 2.68–2.98 Å", "structure": {"cell_A": [[6.089, 0.0, 0.0], [0.0, 10.547, 0.0], [0.0, 0.0, 40.32]], "symbols": "C Ti Ti Ti Ti C C C Ti Ti Ti Ti C Ti Ti Ti Ti C C C Ti Ti Ti Ti C Ti Ti Ti Ti C C C Ti Ti Ti Ti C Ti Ti Ti Ti C C C Ti Ti Ti Ti C Ti Ti Ti Ti C C C Ti Ti Ti Ti C Ti Ti Ti Ti C C C Ti Ti Ti Ti Te Te Mo Mo Te Te Te Te Mo Mo Te Te Te Te Mo Mo Te Te Te Te Mo Mo Te Te Te Te Mo Mo Te Te Te Te Mo Mo Te Te", "substrate_atoms": 72, "positions_from_the_learned_potential_A": [[6.09, 3.52, 6.78], [1.42, 2.7, 7.86], [4.67, 2.7, 7.86], [6.09, 5.16, 7.86], [6.08, 0.0, 7.98], [4.57, 4.39, 9.09], [1.52, 4.4, 9.1], [6.09, 1.76, 9.09], [6.09, 3.52, 10.28], [4.63, 0.84, 10.3], [1.46, 0.84, 10.29], [3.04, 3.59, 10.29], [0.0, 0.0, 11.55], [4.49, 4.44, 12.81], [1.59, 4.44, 12.81], [6.09, 1.67, 12.81], [3.04, 1.76, 12.87], [4.57, 0.88, 14.02], [1.52, 0.88, 14.02], [3.04, 3.52, 14.02], [0.0, 0.0, 15.18], [1.59, 2.6, 15.23], [4.49, 2.6, 15.23], [3.04, 0.08, 15.23], [3.05, 1.75, 16.49], [4.5, 0.91, 17.75], [1.59, 0.91, 17.75], [3.05, 3.44, 17.74], [0.0, 3.5, 17.79], [1.53, 2.63, 18.97], [4.56, 2.65, 18.98], [3.05, 10.54, 18.99], [3.05, 1.76, 20.09], [4.58, 4.41, 20.1], [1.54, 4.39, 20.09], [6.08, 1.78, 20.05], [3.04, 8.79, 6.78], [4.46, 7.97, 7.86], [1.62, 7.97, 7.86], [3.04, 10.43, 7.86], [3.04, 5.28, 7.98], [1.52, 9.67, 9.09], [4.56, 9.67, 9.1], [3.04, 7.04, 9.09], [3.04, 8.79, 10.28], [1.58, 6.12, 10.3], [4.5, 6.12, 10.29], [6.09, 8.87, 10.29], [3.05, 5.27, 11.55], [1.45, 9.71, 12.81], [4.64, 9.71, 12.81], [3.04, 6.95, 12.81], [0.0, 7.03, 12.87], [1.52, 6.15, 14.02], [4.57, 6.15, 14.02], [6.09, 8.79, 14.02], [3.04, 5.27, 15.18], [4.64, 7.87, 15.23], [1.45, 7.87, 15.23], [0.0, 5.36, 15.23], [0.0, 7.03, 16.48], [1.47, 6.18, 17.73], [4.63, 6.18, 17.73], [6.09, 8.72, 17.74], [3.05, 8.79, 17.8], [4.54, 7.89, 18.96], [1.54, 7.91, 18.96], [0.01, 5.25, 18.94], [0.0, 7.02, 19.97], [1.6, 9.62, 20.13], [4.51, 9.6, 20.13], [3.03, 7.08, 20.19], [2.39, 10.53, 33.54], [5.46, 1.74, 33.01], [1.78, 1.74, 31.56], [3.99, 10.53, 31.37], [0.3, 10.53, 29.94], [3.37, 1.74, 29.39], [1.07, 1.75, 26.22], [4.0, 0.04, 25.92], [1.65, 10.34, 24.35], [5.46, 1.74, 24.21], [3.01, 1.75, 22.91], [6.08, 0.01, 22.2], [2.39, 3.5, 33.54], [5.46, 5.25, 33.01], [1.78, 5.25, 31.56], [3.99, 3.5, 31.37], [0.3, 3.5, 29.94], [3.37, 5.26, 29.39], [0.96, 5.29, 26.39], [4.0, 3.46, 25.92], [1.64, 3.71, 24.36], [5.38, 5.05, 24.29], [3.04, 5.26, 22.55], [6.09, 3.49, 22.2], [2.39, 7.01, 33.54], [5.46, 8.77, 33.01], [1.78, 8.77, 31.56], [3.99, 7.02, 31.37], [0.3, 7.02, 29.94], [3.37, 8.78, 29.39], [0.97, 8.75, 26.38], [4.08, 7.02, 25.8], [1.66, 7.01, 24.45], [5.39, 9.0, 24.29], [3.04, 8.77, 22.54], [5.97, 7.02, 22.56]], "relaxed_positions_A": [[6.09, 3.52, 6.78], [1.42, 2.7, 7.86], [4.67, 2.7, 7.86], [6.09, 5.16, 7.86], [6.08, 0.0, 7.98], [4.57, 4.39, 9.09], [1.52, 4.4, 9.1], [6.09, 1.76, 9.09], [6.09, 3.52, 10.28], [4.63, 0.84, 10.3], [1.46, 0.84, 10.29], [3.04, 3.59, 10.29], [0.0, 0.0, 11.55], [4.49, 4.44, 12.81], [1.59, 4.44, 12.81], [6.09, 1.67, 12.81], [3.04, 1.76, 12.87], [4.57, 0.88, 14.02], [1.52, 0.88, 14.02], [3.04, 3.52, 14.02], [0.0, 0.0, 15.18], [1.59, 2.6, 15.23], [4.49, 2.6, 15.23], [3.04, 0.08, 15.23], [3.05, 1.76, 16.5], [4.49, 0.93, 17.78], [1.6, 0.93, 17.76], [3.04, 3.43, 17.77], [-0.0, 3.52, 17.84], [1.52, 2.63, 18.99], [4.56, 2.65, 19.0], [3.05, 10.55, 18.99], [3.04, 1.76, 20.12], [4.59, 4.39, 20.16], [1.53, 4.38, 20.13], [6.08, 1.79, 20.12], [3.04, 8.79, 6.78], [4.46, 7.97, 7.86], [1.62, 7.97, 7.86], [3.04, 10.43, 7.86], [3.04, 5.28, 7.98], [1.52, 9.67, 9.09], [4.56, 9.67, 9.1], [3.04, 7.04, 9.09], [3.04, 8.79, 10.28], [1.58, 6.12, 10.3], [4.5, 6.12, 10.29], [6.09, 8.87, 10.29], [3.05, 5.27, 11.55], [1.45, 9.71, 12.81], [4.64, 9.71, 12.81], [3.04, 6.95, 12.81], [0.0, 7.03, 12.87], [1.52, 6.15, 14.02], [4.57, 6.15, 14.02], [6.09, 8.79, 14.02], [3.04, 5.27, 15.18], [4.64, 7.87, 15.23], [1.45, 7.87, 15.23], [0.0, 5.36, 15.23], [-0.0, 7.03, 16.5], [1.45, 6.2, 17.76], [4.63, 6.19, 17.76], [6.08, 8.71, 17.76], [3.04, 8.79, 17.83], [4.54, 7.91, 18.99], [1.52, 7.92, 18.99], [0.0, 5.26, 18.99], [-0.01, 7.03, 20.02], [1.58, 9.66, 20.14], [4.5, 9.63, 20.17], [3.01, 7.09, 20.21], [2.85, 10.53, 33.73], [5.92, 1.74, 33.2], [2.23, 1.74, 31.76], [4.45, 10.53, 31.56], [0.75, 10.53, 30.14], [3.83, 1.74, 29.59], [1.01, 1.78, 26.48], [4.02, 0.05, 26.01], [1.63, 10.63, 24.54], [5.48, 1.73, 24.35], [3.12, 1.75, 22.95], [6.16, -0.01, 22.28], [2.85, 3.5, 33.73], [5.92, 5.25, 33.2], [2.23, 5.25, 31.76], [4.45, 3.5, 31.56], [0.75, 3.5, 30.14], [3.83, 5.26, 29.59], [1.01, 5.25, 26.5], [4.02, 3.45, 26.02], [1.66, 3.53, 24.52], [5.47, 5.0, 24.4], [3.04, 5.23, 22.53], [6.14, 3.47, 22.29], [2.85, 7.01, 33.73], [5.92, 8.77, 33.2], [2.23, 8.77, 31.76], [4.45, 7.02, 31.56], [0.75, 7.02, 30.14], [3.83, 8.78, 29.59], [1.1, 8.76, 26.42], [4.15, 7.0, 25.83], [1.7, 6.9, 24.56], [5.47, 9.03, 24.4], [3.06, 8.82, 22.41], [6.01, 7.01, 22.7]], "largest_force_eV_per_A": 0.078}, "notes_on_the_results": {"warnings": ["MoTe₂ has few states at its Fermi level, which its faces, strain or doping can therefore move, and it's calculated without spin–orbit coupling."]}, "run_times": ["structure search with the learned potential PET-MAD and D3 (108 atoms): 302 s on 16 vCPUs (AMD EPYC).", "r²SCAN+rVV10 relaxation of a slab in our DFT code, 7 runs (36 to 108 atoms): 86 to 1,169 s each on 16 vCPUs (AMD EPYC, Intel Xeon).", "r²SCAN+rVV10 single point of a slab in our DFT code, 3 runs (108 atoms): 340 to 464 s each on 60 vCPUs (AMD EPYC, Intel Xeon).", "r²SCAN+rVV10 single point of a slab in our DFT code, 4 runs (36 to 72 atoms): 109 to 435 s each on 16 vCPUs (Intel Xeon)."]}